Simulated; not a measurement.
{"formula": "Mg3V2O8", "space_group": "R-3m", "property": "point defect", "of": {"defect": "V on Mg's site"}, "method": {"name": "DD-RSH-CAM supercell at one k-point, with the atoms held where r²SCAN left them after a search in PBEsol, and corrected for its size", "program": "VASP 6.6.1, with our DFT code for the band gap and the permittivities, and pydefect 0.10.1 for the correction"}, "notes": ["Charges from +3 to −3 were calculated, in a supercell of 78 atoms whose images lie 9.8 Å apart. There, at one mean-value k-point, away from Γ, VASP relaxed 36 defect structures with PBEsol, and then, with r²SCAN, the best at each charge that the defect held. A relaxation stops, often at its first step in the second functional, once it is predicted to gain under 4 meV more in the first or 8 meV in the second, and that gain is counted. One that runs out of steps may have up to 50 meV left. The size correction (after Kumagai and Oba) uses a static permittivity of 8.4 to 9.3 by axis.", "VASP then ran DD-RSH-CAM on six of the defect's structures and on the perfect cell, with the atoms held. Those are the states that were stable in r²SCAN or might become so, with any other spin that lay lowest in PBEsol but that neither of the two could hold, and the hybrid hasn't tested any other charge. The valence-band top is the perfect cell's highest level, moved by r²SCAN's step from its k-point to the true top, and the gap of 6.9 eV is DD-RSH-CAM's by our DFT code. DD-RSH-CAM's share of exact exchange falls from 100% at short range to 29% at long range, which is the inverse of the crystal's electronic permittivity, and is half way between at 0.3 Å. Where a band edge is made of d levels whose shell isn't full, DD-RSH-CAM's gap can be far too wide: by 1 to 3 eV in the monoxides from MnO to NiO (Liu et al., 2020, J. Phys.: Condens. Matter 32, 015502). In our tests it is 0.7 eV too wide in TiO₂, whose shell is empty, and in LiCoO₂, whose cobalt has no moment, it is 6.5 eV where HSE06 gives 4.2.", "The remaining notes are on the crystal's structure and ground state.", "In our tests on thirteen oxides of pentavalent V, the gap in r²SCAN was from 13% narrower than the measured one to 30% wider, and more often wider."], "caution": "Some of these results are doubtful; see the notes after them.", "values": {"stable_charges": null, "transition_levels": null}, "structure": {"cell": {"a": 5.992, "c": 13.728}, "sites": [["Mg", "9d", 0.5, 0, 0.5], ["V", "6c", 0, 0, 0.3759], ["O", "6c", 0, 0, 0.2445], ["O", "18h", 0.154, 0.846, 0.5824]], "relaxed_in": "r²SCAN", "starting_structure": "a calculated one from the Materials Project"}, "ground_state": {"method": "r²SCAN", "program": "our DFT code", "energy_above_hull_meV_per_atom": 19, "magnetic_order": "none"}, "notes_on_the_results": {"notes": ["Its levels in DD-RSH-CAM aren't settled, since not every run finished soundly.", "Counting from the valence-band top, the study from r²SCAN's energies, in HSE06's gap of 5.0 eV, has (+3/+2) at 0.64 eV; (+2/+1) at 1.94 eV; (+1/0) at 3.16 eV. That puts (+3/+2) 4.33 eV, (+2/+1) 3.04 eV and (+1/0) 1.82 eV below HSE06's conduction-band bottom.", "These further numbers aren't settled. By DD-RSH-CAM's own states, at +3, +2, +1, 0 and −3, (+3/+2) lies 0.08 eV above the valence-band top, (+2/+1) lies 1.61 eV above the valence-band top and (+1/−3) lies 2.39 eV below the conduction-band bottom.", "The remaining notes are on the crystal's structure and ground state.", "The crystal lies 19 meV per atom above another structure of this formula, one from the Materials Project in space group Cmce."], "on_the_method": {"known_error": "This sort of defect wasn't checked systematically, but donors' levels deeper than 0.1 eV were 0.4 eV from measured ones on average, and anion vacancies' 0.2 eV."}}, "run_times": {"this_property": ["Our DFT code, r²SCAN DFPT permittivity and Born charges with their ground state (13 atoms, 4×4×4 k-mesh, further k-points of its own for the field's response): 7 s on 16 vCPUs (AMD EPYC).", "Our DFT code, RPA@r²SCAN dielectric matrix at one q-point with its ground state (13 atoms, 4 k-points, 1,277 empty bands, 150 eV screening cutoff): 10 s on 16 vCPUs (AMD EPYC).", "Our DFT code, DD-RSH-CAM single point (13 atoms, 50 k-points): 21 s on 16 vCPUs (Intel Xeon).", "Our DFT code, DD-RSH-CAM's screened stand-in single point with band energies (13 atoms, 50 k-points, bands at 4 k-points): 37 s on 16 vCPUs (AMD EPYC).", "Our DFT code, r²SCAN single point (13 atoms, 4×4×4 k-mesh): 5 s on 4 vCPUs (AMD EPYC).", "Our DFT code, HSE06 single point with band energies (13 atoms, 50 k-points, bands at 4 k-points): 32 s on 16 vCPUs (AMD EPYC).", "Our DFT code, r²SCAN single point with band energies (13 atoms, 5×5×5 k-mesh, bands at 4 k-points): 6 s on 4 vCPUs (AMD EPYC).", "Our DFT code, r²SCAN DFPT Γ-point phonons, permittivity and Born charges with their ground state (13 atoms, 4×4×4 k-mesh, further k-points of its own for the field's response): 18 s on 16 vCPUs (AMD EPYC).", "pydefect, finite-size charge corrections, 43 runs: 2 to 5 s each on 4 vCPUs, summing to 1.9 min.", "Its runs, timed or not, include those on the perfect crystal, and the semilocal search for the defect's structures."]}}